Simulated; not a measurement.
{"formula": "La2WO6", "space_group": "Pmn2_1", "property": "elastic stiffness", "method": {"name": "r²SCAN, from the stresses under strains of about 1% with the atoms relaxed, at 0 K", "program": "dft", "known_error": "In our tests of r²SCAN on semiconductors and insulators without moments, the bulk modulus was typically 6% from the measured one (167 crystals), and the shear modulus 4%, mostly too high (57)."}, "notes": ["The constants are the independent ones, in Voigt's notation, with x along a and y in the plane of a and b.", "The first three moduli are a polycrystal's, as Hill's means of Reuss's and Voigt's bounds, and they give the sound speeds and the Debye temperature. The hydrostatic bulk modulus is a single crystal's, in the limit of zero pressure. The minimum conductivity is Cahill's estimate of what vibrations alone would carry in the same solid fully disordered, at high temperature, and isn't the crystal's.", "An elastically stable crystal can still have unstable vibrations.", "The values leave out spin–orbit coupling.", "The remaining notes are on the crystal's structure and ground state.", "A real form can lie above another if it is made at high pressure or temperature. DFT can also misrank two forms, as r²SCAN puts rutile above anatase, and hcp Co above bcc.", "In a wide-gap oxide of Ti, V, Nb, Ta, Mo or W, the gap in r²SCAN is typically 0 to 15% below the measured edge of absorption, by our tests."], "values": {"bulk_modulus_GPa": 129, "shear_modulus_GPa": 49.3, "young_modulus_GPa": 131, "poisson_ratio": 0.33, "elastically_stable": true, "elastic_constants_GPa": {"C11": 195, "C12": 97.1, "C13": 84.5, "C22": 203, "C23": 99.7, "C33": 198, "C44": 43.7, "C55": 59.8, "C66": 40.9}, "density_g_per_cm3": 6.82, "hydrostatic_bulk_modulus_GPa": 128, "bulk_modulus_bounds_GPa": [128, 129], "shear_modulus_bounds_GPa": [48.8, 49.9], "universal_anisotropy_index": 0.11, "bulk_over_shear_modulus": 2.61, "young_moduli_along_x_y_z_GPa": [139, 134, 140], "linear_compressibilities_along_x_y_z_per_TPa": [2.85, 2.23, 2.71], "longitudinal_sound_speed_km_per_s": 5.34, "transverse_sound_speed_km_per_s": 2.69, "mean_sound_speed_km_per_s": 3.02, "debye_temperature_K": 363, "minimum_lattice_thermal_conductivity_W_per_m_K": 0.98}, "structure": {"cell": {"a": 16.578, "b": 8.89, "c": 5.529}, "sites": [["La", "2a", 0, 0.0371, 0], ["La", "2a", 0, 0.7106, 0.4158], ["La", "4b", 0.1598, 0.0059, 0.5065], ["La", "4b", 0.1811, 0.3411, 0.0371], ["W", "2a", 0, 0.2492, 0.5205], ["W", "4b", 0.1682, 0.7299, 0.989], ["O", "2a", 0, 0.0077, 0.5414], ["O", "2a", 0, 0.4482, 0.5373], ["O", "4b", 0.0794, 0.2117, 0.2743], ["O", "4b", 0.0837, 0.2139, 0.7565], ["O", "4b", 0.0957, 0.874, 0.17], ["O", "4b", 0.0996, 0.7709, 0.7283], ["O", "4b", 0.1108, 0.5828, 0.1494], ["O", "4b", 0.2296, 0.572, 0.8593], ["O", "4b", 0.2416, 0.798, 0.231], ["O", "4b", 0.2449, 0.8608, 0.7701]], "relaxed_in": "r²SCAN", "starting_structure": "a measured one from the Crystallography Open Database"}, "ground_state": {"method": "r²SCAN", "program": "dft", "energy_above_hull_meV_per_atom": 7, "magnetic_order": "none"}, "notes_on_the_results": {"notes": ["The remaining notes are on the crystal's structure and ground state.", "The crystal lies 7 meV per atom above another structure of this formula, one from the Materials Project in space group P2_12_12_1."]}, "run_times": {"this_property": ["r²SCAN relaxation in a fixed cell for the elastic constants, 7 runs (54 atoms, 24 k-points): from 79 s (5 steps) to 2.7 min (8 steps) on 16 vCPUs (AMD EPYC), summing to 14 min."]}}